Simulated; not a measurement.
{"formula": "MgW4Ir5", "space_group": "P4/mmm", "property": "orbital make-up of the electronic states", "method": {"name": "r²SCAN, with Löwdin's projections of the states", "program": "our DFT code", "known_error": "In our tests on 61 crystals, our DFT code and VASP agreed within 0.05 eV on a centre and 1 point on a share nine times in ten, but another choice of orbitals often changes a share by 10 to 60% of itself, and typically moves a centre by 0.1 eV, or by 0.3 for an early metal's d and 0.7 for a metal's p."}, "notes": ["Our DFT code projects the states on free atoms' orbitals, made orthogonal by Löwdin's method, and our own script averages over energy, so counts and shares are approximate.", "A shell's centre is the mean energy of the middle 80% of its filled states, over all its element's atoms, and its marks are the means around their 10% and 90% points. Its count includes its share of the bonds, so a formally empty shell has one too.", "Energies are from the Fermi level, and states are counted down to −12 eV, or −17 for W 5d. A shell may have gaps between its marks, so its centre is a mean and needn't be a level. Weight in a distant band can pull a mark far out, and the centre too.", "Densities of states are of both spins, and are converged to about 5%, except beside narrow peaks and in dips. Those at the Fermi level are averaged over about 0.1 eV, so beside a steep edge they take in its tail.", "The rest of the states lies in shells that aren't named, such as most elements' outer s, or in no orbital, as between the atoms. Most metals' empty p shells aren't projected on, so their neighbours' counts and shares take in part of that weight.", "These states are calculated without spin–orbit coupling, which would split Ir 5d and W 5d."], "structure": {"cell": {"a": 2.793, "c": 19.103}, "sites": [["Mg", "1a", 0, 0, 0], ["W", "2g", 0, 0, 0.1953], ["W", "2g", 0, 0, 0.3985], ["Ir", "1d", 0.5, 0.5, 0.5], ["Ir", "2h", 0.5, 0.5, 0.1011], ["Ir", "2h", 0.5, 0.5, 0.2982]], "relaxed_in": "r²SCAN", "starting_structure": "a calculated one from the Alexandria database"}, "values": {"filled_shells": {"W 5d": {"electrons_per_atom": 4.9, "centre_eV": -3.29, "lower_mark_eV": -6.2, "upper_mark_eV": -0.7}, "Ir 5d": {"electrons_per_atom": 7.9, "centre_eV": -3.46, "lower_mark_eV": -6.0, "upper_mark_eV": -1.1}}, "states_at_the_fermi_level_per_eV_per_atom": 0.45, "mean_states_per_eV_per_atom_in_ranges_from_the_fermi_level": {"−1.5 to 0 eV": 0.83, "−0.3 to 0 eV": 0.54, "0 to 0.3 eV": 0.39, "0 to 1.5 eV": 0.56}, "shares_at_the_fermi_level_percent": {"W 5d": 48, "Ir 5d": 41, "the rest": 11}, "states_at_the_fermi_level_per_eV_per_atom_of_its_element": {"W 5d": 0.53, "Ir 5d": 0.36}}, "ground_state": {"method": "r²SCAN", "program": "our DFT code", "energy_above_hull_meV_per_atom": 17, "magnetic_order": "none"}, "notes_on_the_results": {"notes": ["Within 1.5 eV of the Fermi level the density of states, per eV and atom and averaged over about 0.1 eV, is highest (1.08) at the lower end of that range. Within 1.5 eV of the Fermi level it is lowest (0.34) at +0.35 eV."]}, "run_times": {"this_property": ["Our DFT code, r²SCAN single point with density of states (10 atoms, 507 k-points, 2,116-point k-mesh for the density of states): 19 s on 16 vCPUs (AMD EPYC)."]}}